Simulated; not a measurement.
{"formula": "Y6Ru2Ag", "space_group": "Immm", "property": "Mössbauer parameters", "of": {"nucleus": "99Ru"}, "method": {"name": "r²SCAN", "program": "dft", "known_error": "In our tests its isomer shifts missed 11 measured ones by 0.06 mm/s on average, of a range of 1.9."}, "notes": ["The parameters are for atoms at rest. Velocities are for the γ ray of 89.4 keV. The coupling is eQVzz, for the excited level's tabulated quadrupole moment Q of +231 mb (Stone, IAEA, INDC(NDS)-0833, 2021). A site's number counts its element's sites in the structure's order.", "The isomer shift is against Ru metal, from the density at the nucleus by a straight line that is fitted to the measured shifts of 11 sites. Four of those are complex ions, which we calculated in salts of our own choice. We haven't compared this nucleus's calculated couplings with measured ones.", "Where the asymmetry is near 1, the signs and Vzz's axis say little."], "structure": {"cell": {"a": 9.396, "b": 9.555, "c": 10.28}, "sites": [["Y", "8l", 0, 0.3042, 0.2412], ["Y", "8m", 0.1826, 0, 0.172], ["Y", "8n", 0.2798, 0.3197, 0], ["Ru", "4g", 0, 0.1774, 0], ["Ru", "4i", 0, 0, 0.3773], ["Ag", "2b", 0, 0.5, 0.5], ["Ag", "2d", 0.5, 0, 0.5]], "relaxed_in": "r²SCAN", "starting_structure": "a calculated one from the Alexandria database"}, "values": {"sites": {"Ru1": {"isomer_shift_mm_per_s": 0.17, "quadrupole_coupling_mm_per_s": -0.65, "Vzz_1e21_V_per_m2": -8.43, "asymmetry": 0.83, "Vzz_axis": "along b (towards a neighbouring Ag)"}, "Ru2": {"isomer_shift_mm_per_s": 0.24, "quadrupole_coupling_mm_per_s": -0.3, "Vzz_1e21_V_per_m2": -3.93, "asymmetry": 0.54, "Vzz_axis": "along b"}}, "mean_isomer_shift_mm_per_s": 0.2}, "ground_state": {"method": "r²SCAN", "program": "dft", "energy_above_hull_meV_per_atom": 39, "magnetic_order": "none"}, "notes_on_the_results": {"notes": ["By Löwdin's projections, Ru1's d orbitals hold 7.66 electrons, and dxy + dx²−y² − (dxz + dyz)/2 − dz² is +0.11, with z along the axis of Vzz; Ru2's d orbitals hold 7.61 electrons, and dxy + dx²−y² − (dxz + dyz)/2 − dz² is +0.02, with z along the axis of Vzz. These counts move charge from anions to cations, so they compare only between sites with like neighbours, and to about 0.03 electron. A positive imbalance makes Vzz more positive, but uneven p orbitals, which aren't counted, often outweigh it."]}, "run_times": {"this_property": ["r²SCAN single point with electric field gradients, 2 runs (18 atoms): 18 s (192 k-points) and 38 s (500 k-points) on 16 vCPUs (Intel Xeon).", "r²SCAN single point (18 atoms, 192 k-points): 22 s on 16 vCPUs (AMD EPYC).", "Together these used 21 vCPU-minutes."]}}